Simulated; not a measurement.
{"formula": "LiInSe2", "space_group": "I-42d", "property": "Seebeck coefficient against doping and temperature", "of": {"carriers": "holes"}, "method": {"name": "Boltzmann equation at a constant relaxation time, on HSE06's bands with spin–orbit coupling, as our own script fitted them to its levels and r²SCAN's", "program": "The DFT code and BoltzTraP2 26.3.1", "known_error": "In our only tests with gaps over 1 eV in r²SCAN, on three oxides and TiCoSb, whose gaps reach 2.2 eV, it fell short of all 14 measured coefficients, typically by a third."}, "notes": ["BoltzTraP2 interpolated the bands from 87 k-points that symmetry leaves distinct, and misses further points near the edges by about 1 meV.", "Each mass is that of one parabolic band with as many holes and the same conductivity or Seebeck coefficient.", "The values without an axis are for grains of all orientations side by side.", "While one sign of carrier conducts, the coefficient depends on how the relaxation time changes with energy, and not on its length. The second set of values has scattering in proportion to the density of states, which in doped crystals missed measurements by more, nearly always falling short, and sometimes had the wrong sign.", "The highest power factor is sought among the dopings of 10¹⁷ to 10²¹ per cm³ that give the coefficient the carriers' own sign, and leave the Fermi level within 0.5 eV of the gap.", "Doping only moves the Fermi level in the static crystal's bands, which is crude at 10²¹ per cm³. Phonon drag and polarons are left out, and whether the crystal can be so doped or so heated isn't calculated.", "The remaining notes are on the crystal's structure and ground state.", "The gap in r²SCAN+rVV10 is typically 20 to 30% too narrow, by our tests."], "values": {"net_doping_per_cm3": [1e+18, 1e+19, 1e+20, 1e+21], "seebeck_coefficient_microvolt_per_K": {"300 K": [517, 326, 161, 52], "600 K": [636, 439, 250, 100], "900 K": [700, 502, 308, 138]}, "seebeck_coefficient_with_scattering_by_density_of_states_microvolt_per_K": {"300 K": [405, 220, 94, 20], "600 K": [542, 346, 170, 46], "900 K": [613, 415, 226, 73]}, "seebeck_coefficient_by_axis_microvolt_per_K": {"a": {"300 K": [526, 333, 162, 51], "600 K": [638, 440, 250, 99], "900 K": [700, 502, 307, 137]}, "c": {"300 K": [502, 312, 159, 52], "600 K": [634, 437, 250, 102], "900 K": [702, 504, 310, 142]}}, "conductivity_over_relaxation_time_1e18_per_ohm_m_s": {"300 K": [0.032, 0.31, 3.0, 25], "600 K": [0.028, 0.28, 2.8, 24], "900 K": [0.026, 0.26, 2.5, 23]}, "conductivity_over_relaxation_time_by_axis_1e18_per_ohm_m_s": {"a": {"300 K": [0.03, 0.3, 3.0, 25], "600 K": [0.028, 0.28, 2.8, 24], "900 K": [0.026, 0.26, 2.5, 22]}, "c": {"300 K": [0.034, 0.33, 3.0, 26], "600 K": [0.029, 0.29, 2.8, 25], "900 K": [0.026, 0.26, 2.6, 23]}}, "fermi_level_below_the_valence_band_top_eV": {"300 K": [-0.08, -0.02, 0.06, 0.24], "600 K": [-0.23, -0.11, 0.02, 0.22], "900 K": [-0.41, -0.23, -0.05, 0.19]}, "conductivity_mass_in_electron_masses": {"300 K": [0.89, 0.91, 0.95, 1.1], "600 K": [0.99, 0.99, 1.0, 1.2], "900 K": [1.1, 1.1, 1.1, 1.2]}, "seebeck_mass_in_electron_masses": {"300 K": [1.2, 1.2, 1.5, 1.7], "600 K": [1.5, 1.5, 1.6, 1.8], "900 K": [1.7, 1.7, 1.7, 1.8]}, "highest_power_factor_over_relaxation_time_1e10_W_per_m_K2_s": {"300 K": 8.3, "600 K": 25, "900 K": 44}, "doping_at_that_power_factor_per_cm3": {"300 K": 2e+20, "600 K": 7e+20, "900 K": 1e+21}, "seebeck_coefficient_at_that_power_factor_microvolt_per_K": {"300 K": 113, "600 K": 120, "900 K": 141}, "gap_of_these_bands_eV": 2.5}, "structure": {"cell": {"a": 5.948, "c": 11.687}, "sites": [["Li", "4a", 0, 0, 0], ["In", "4b", 0, 0, 0.5], ["Se", "8d", 0.241, 0.25, 0.125]], "relaxed_in": "r²SCAN+rVV10", "starting_structure": "a calculated one from the Materials Project"}, "ground_state": {"method": "r²SCAN+rVV10", "program": "dft", "energy_above_hull_meV_per_atom": 0, "magnetic_order": "none"}, "notes_on_the_results": {"notes": ["The bands are r²SCAN's, corrected by a fit to HSE06's own levels at 51 k-points. Near the edges the fit misses a point that is left out of it by about 1 meV, on average.", "The bands have a gap of 2.50 eV, against a gap of 2.05 eV in r²SCAN with spin–orbit coupling.", "Within 0.3 eV of their top, the valence bands have maxima at Γ (one valley) and at Γ (one valley, 0.05 eV lower)."]}, "run_times": {"this_property": ["r²SCAN single point, 2 runs (8 atoms): 6 s (75 k-points) and 12 s (200 k-points) on 4 vCPUs.", "r²SCAN single point with band energies, 2 runs (8 atoms, 75 k-points): 8 s (bands at 3 k-points) and 16 s (bands at 49 k-points) on 4 vCPUs (AMD EPYC).", "r²SCAN+SOC single point with band energies, 3 runs (8 atoms, 75 k-points): from 10 s (bands at 27 k-points) to 21 s (bands at 56 k-points) on 16 vCPUs (Intel Xeon), summing to 42 s.", "r²SCAN+SOC single point with band energies, 2 runs (8 atoms, 75 k-points): 24 s (bands at 3 k-points) and 25 s (bands at 5 k-points) on 4 vCPUs (Intel Xeon).", "Gaussian-process model of a hybrid's correction to the bands, 3 runs: 1 to 2 s each on 4 vCPUs, summing to 4 s.", "HSE06+SOC single point with band energies, 2 runs (8 atoms, 16 k-points, light settings): 2.5 min (bands at 20 k-points) and 3.2 min (bands at 26 k-points) on 16 vCPUs (Intel Xeon).", "BoltzTraP2, band interpolation and Boltzmann transport (8 atoms, 14 bands, 87 irreducible k-points): 5 s on 4 vCPUs (Intel Xeon).", "BoltzTraP2, band interpolation and search for valleys (8 atoms, 14 bands, 87 irreducible k-points): 2 s on 4 vCPUs (Intel Xeon).", "Together these used 1.8 vCPU-hours."]}}